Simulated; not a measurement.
{"formula": "KAu(IO3)4", "space_group": "C2", "property": "surface energy and band edges", "of": {"face": "(1 1 -1)", "terminations": ["2 O, with O at 0.30 Å and AuI at 0.96 Å beneath it as cut", "O, with I at 0.42 Å beneath it as cut"]}, "method": {"name": "r²SCAN on a slab", "program": "dft"}, "notes": ["The cut breaks 7.7 K–O (2.87 to 3.47 Å) bonds per nm², for the two new faces together.", "The slab's two sides differ, so its energy and stress are their means, and any pair of numbers is in the order of the terminations.", "The slab is bare and stoichiometric. A learned potential (PET-OMat) chose its cut.", "The values leave out spin–orbit coupling.", "The remaining notes are on the crystal's structure and ground state.", "In our tests on compounds of Rh, Ir, Pd, Pt or Au with oxygen or a halogen, the gap in r²SCAN was typically 30 to 50% narrower than HSE06's, which may itself be too wide."], "caution": "Some of these results are doubtful; see the notes after them.", "values": {"mean_surface_energy_J_per_m2": null, "ionisation_energy_eV": null, "electron_affinity_eV": null}, "structure": {"cell": {"a": 13.477, "b": 5.485, "c": 8.373, "beta": 108.96}, "sites": [["K", "2a", 0, -0.008, 0], ["Au", "2b", 0, 0.8187, 0.5], ["I", "4c", 0.1533, 0.506, 0.3423], ["I", "4c", 0.1786, 0.5553, 0.8341], ["O", "4c", 0.0263, 0.4297, 0.1983], ["O", "4c", 0.1029, 0.8366, 0.7308], ["O", "4c", 0.1177, 0.82, 0.4043], ["O", "4c", 0.15, 0.3466, 0.5291], ["O", "4c", 0.1984, 0.1473, 0.1888], ["O", "4c", 0.1962, 0.6819, 0.0409]], "relaxed_in": "r²SCAN", "starting_structure": "a calculated one from the Materials Project", "slab": {"atoms": 90, "thickness_A": 22.6, "surface_cell": {"a": 7.28, "b": 9.29, "gamma": 73.2}}}, "ground_state": {"method": "r²SCAN", "program": "dft", "energy_above_hull_meV_per_atom": 0, "magnetic_order": "none"}, "notes_on_the_results": {"notes": ["As cut, the slab has an electric field inside, from a polar cut or from charge that passes between its sides, and it wasn't relaxed. Another termination of this face needn't have one. Such a field tilts a slab's levels, and makes its energy depend on its thickness. So its figures are unreliable, and none is given as a value."], "on_the_method": {"known_error": "None applies, since it gives no value."}}, "run_times": {"this_property": ["The learned potential PET-OMat, first guess at the structure, which DFT may not use (18 atoms): 10 s on 4 vCPUs (Intel Xeon).", "The learned potential PET-OMat, screening and relaxations of candidate slabs, 5 runs (at most 128 atoms): from 96 s (1 face) to 19 min (13 faces) on 16 vCPUs (AMD EPYC), summing to 33 min.", "r²SCAN single point, 13 runs: from 22 s (54 atoms, 12 k-points, cell with vacuum) to 23 min (180 atoms, 24 k-points, cell with vacuum) on 16 vCPUs, summing to 51 min.", "r²SCAN single point, 5 runs: from 30 s (18 atoms, 48 k-points) to 50 s (36 atoms, 6 k-points, cell with vacuum) on 4 vCPUs (Intel Xeon), summing to 3.2 min.", "r²SCAN relaxation in a fixed cell, 3 runs (cell with vacuum): from 37 s (54 atoms, 6 k-points, 6 steps) to 71 s (72 atoms, 3 k-points, 10 steps) on 16 vCPUs (Intel Xeon), summing to 2.5 min.", "r²SCAN single point with band energies (54 atoms, 12 k-points, bands at 22 k-points, cell with vacuum): 1.7 min on 16 vCPUs (Intel Xeon).", "r²SCAN single point with band energies, 2 runs (18 atoms, bands at 1 k-point): 27 s (36 k-points) and 27 s (30 k-points) on 4 vCPUs (Intel Xeon).", "HSE06 single point with band energies (18 atoms, 36 k-points, bands at 3 k-points): 70 s on 16 vCPUs (Intel Xeon).", "HSE06 single point (36 atoms, 6 k-points, cell with vacuum): 2.2 min on 16 vCPUs (Intel Xeon).", "Together these used 25 vCPU-hours.", "These runs were for 6 cuts of its faces together."]}}